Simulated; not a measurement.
{"formula": "LaMg3Co", "space_group": "P2_1/m", "property": "optical response and colour of a metal", "method": {"name": "r²SCAN", "program": "dft", "known_error": "In our tests on 21 metals, its reflectance near 633 nm missed the measured one by 4 percentage points in the median, but by 19 to 28 in copper, TiN and AuAl₂, and in an earlier test by 38 in VN."}, "notes": ["The spectrum is that of independent particles, without local fields or spin–orbit coupling. The free electrons' damping isn't calculated, but taken as 0.1 eV. The transitions between bands are smeared by 0.1 eV, and their lifetimes, which would smooth peaks and dips, are left out.", "A reflectance is a flat surface's at normal incidence, and the colour is that of its mirror reflection in daylight. They and ε are means over polarisations. The film is free-standing and has that mean ε, and the sunlight is AM1.5G. The sphere is far smaller than the wavelength, and a value for a range is a mean over photon energy.", "r²SCAN misplaces the f levels of La, so the transitions from or to them are unreliable.", "The lowest plasmon is taken as the first energy at which ε₁ rises through zero with an ε₂ under 2, or under 5 if that zero is sharp. The strongest peak of energy loss can lie far higher. Over 8 eV ε₁ often grazes zero, so the plasmon can be many eV wide, and another zero could have counted. Its energy hasn't been tested against measurement.", "The remaining notes are on the crystal's structure and ground state.", "r²SCAN puts the magnetic metals Cr, Fe and Co too low in energy beside many of their compounds, so one that has been made can seem unstable, most of all where that element is among its competing phases."], "values": {"unscreened_plasma_energy_of_free_electrons_eV": 2.42, "least_unscreened_plasma_energy_over_polarisations_eV": 1.91, "polarisation_of_plasmon_and_onset": "in the direction in which the crystal conducts best", "lowest_plasmon_eV": 12.75, "interband_onset_eV": null, "reflectance_percent": {"450 nm": 61, "550 nm": 62, "633 nm": 63, "650 nm": 63}, "permittivity_at_633_nm": {"ε1": -8.1, "ε2": 24}, "interband_ε2": {"0.5 eV": 66, "0.75 eV": 69, "1 eV": 49, "1.25 eV": 37, "1.5 eV": 30, "2 eV": 23, "3 eV": 11, "5 eV": 3.8}, "plasmonic_quality_−ε1/ε2_at_633_nm": 0.33, "colour_CIELAB": {"L*": 83, "a*": 0, "b*": 1, "C*": 1}, "sunlight_absorbed_by_an_opaque_piece_percent": 36, "daylight_through_a_10_nm_film_percent": 21, "width_of_hyperbolic_range_eV": 0.0, "absorption_of_a_small_sphere_in_water_um2_per_um3": {"400 to 700 nm": 16, "700 to 1350 nm": 4.4}, "mean_interband_ε2_from_800_to_2500_nm": 50}, "structure": {"cell": {"a": 5.315, "b": 6.095, "c": 7.134, "beta": 103.77}, "sites": [["La", "2e", 0.0686, 0.25, 0.4117], ["Mg", "2e", 0.0283, 0.25, 0.8938], ["Mg", "4f", 0.4825, 0.5023, 0.2123], ["Co", "2e", 0.6967, 0.25, 0.5193]], "relaxed_in": "r²SCAN", "starting_structure": "a calculated one from the Alexandria database"}, "ground_state": {"method": "r²SCAN", "program": "dft", "energy_above_hull_meV_per_atom": 139, "magnetic_order": "none"}, "notes_on_the_results": {"notes": ["The free electrons' plasma energy is 2.42 eV (3.1 at 24° from a, 2.1 at 38° from c and 1.9 along b). The plasmon is given for light polarised in the direction in which the crystal conducts best. That polarisation's ε₁ first rises through zero at 0.50 eV, but with an ε₂ of 80 that is too damped to count as a plasmon. The lowest zero that is sharp, or has little loss, is the plasmon at 12.75 eV.", "For light polarised in the direction in which the crystal conducts best, the ε₂ of the transitions between bands is already over 1 at 0.3 eV, the lowest energy that is looked at, so no onset is given. A clear window, in which it stays under 1 just above the plasmon, is looked for only where the plasmon lies under 5 eV.", "At 633 nm, depending on the polarisation, the reflectance runs from 60 to 67%, a contrast of 7 points.", "The absorption of a small sphere of it in water has no strong, clear peak between 0.5 and 5 eV, but rises to 137 μm² per μm³ by 5 eV. The sphere's plasmon needs ε₁ near −3.5 and a small ε₂.", "From 0.72 eV to 0.94 eV, ε₁ is negative for one polarisation and positive for another, and that is the widest of several such stretches. But to count as hyperbolic it has to be larger in size than ε₂ in both, and no such range is 0.05 eV wide. Within that stretch it comes nearest at 0.79 eV, where ε is −7.6 + 70i nearly perpendicular to the ab plane and 6.7 + 67i along b."]}, "run_times": {"this_property": ["r²SCAN single point with independent-particle optics (10 atoms, 280 k-points, 140-point k-mesh for the optics, 157 bands, k·p interpolation between the k-points): 45 s on 16 vCPUs (AMD EPYC)."]}}